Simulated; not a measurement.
{"formula": "WCl3", "space_group": "P1", "property": "lattice thermal conductivity", "of": {"temperature_K": 600}, "method": {"name": "the phonons' Boltzmann equation with three-phonon, four-phonon and isotope scattering but none by spins, and wave-like tunnelling between branches, on forces from r²SCAN+U+rVV10", "program": "The DFT code, phono3py 4.13 and FourPhonon 1.3, with our own scripts for the force constants", "known_error": "Our test against measurement left out runs that failed such a check."}, "notes": ["The forces are those of the ferrimagnetic state that was calculated, at 0 K. Heat that the spins carry is left out, and so is their scattering of phonons. That scattering would lower the lattice's part, above all where the spins are disordered. In our test at 300 K, MnF₂, MnO and MnTe, and NiO and Fe₂O₃ with a U, came out at 0.7 to 1.4 times their measured conductivities, but Cr₂O₃ at 3.4 times.", "An element's sites are numbered in the order in which the structure lists them.", "Wavevectors q are in the reciprocal axes of the conventional cell.", "The values leave out spin–orbit coupling.", "The remaining notes are on the crystal's structure and ground state.", "Another structure of this formula may hold other molecules, as an isomer does, and then isn't a form of the same compound.", "The magnetic orders were compared without spin–orbit coupling, which is strong on W, and can change which is lowest.", "r²SCAN+U+rVV10 can choose the wrong magnetic order, or give one to a crystal that really has none.", "With a U, an order of the d orbitals can distort a crystal far more than it really does."], "caution": "Some of these results are doubtful; see the notes after them.", "structure": {"cell": {"a": 8.559, "b": 9.115, "c": 9.139, "alpha": 110.78, "beta": 108.31, "gamma": 107.91}, "sites": [["W", "1a", 0, 0, 0], ["W", "1a", 0.0461, 0.7204, 0.5332], ["W", "1a", 0.1936, 0.7728, 0.9102], ["W", "1a", 0.2856, 0.0974, 0.8578], ["W", "1a", 0.7646, 0.6262, 0.6714], ["W", "1a", 0.8642, 0.9548, 0.6257], ["Cl", "1a", 0.0667, 0.5657, 0.2779], ["Cl", "1a", 0.1312, 0.2196, 0.7077], ["Cl", "1a", 0.1881, 0.9204, 0.1853], ["Cl", "1a", 0.2296, 0.6006, 0.6622], ["Cl", "1a", 0.2783, 0.2735, 0.1198], ["Cl", "1a", 0.3324, 0.9644, 0.6084], ["Cl", "1a", 0.3673, 0.668, 0.0606], ["Cl", "1a", 0.4924, 0.3725, 0.5699], ["Cl", "1a", 0.4927, 0.0208, 0.0249], ["Cl", "1a", 0.5586, 0.3517, 0.9633], ["Cl", "1a", 0.5611, 0.7057, 0.5048], ["Cl", "1a", 0.6929, 0.0627, 0.4768], ["Cl", "1a", 0.7134, 0.755, 0.9189], ["Cl", "1a", 0.7667, 0.4461, 0.4079], ["Cl", "1a", 0.8212, 0.123, 0.8693], ["Cl", "1a", 0.864, 0.8038, 0.3484], ["Cl", "1a", 0.9234, 0.5072, 0.8225], ["Cl", "1a", 0.9761, 0.1508, 0.2535]], "relaxed_in": "r²SCAN+U+rVV10 (U = 3 eV on W)", "starting_structure": "a calculated one from the Materials Project"}, "values": {"conductivity_W_per_m_K": null}, "ground_state": {"method": "r²SCAN+U+rVV10", "program": "dft", "energy_above_hull_meV_per_atom": 253, "magnetic_order": "ferrimagnetic"}, "notes_on_the_results": {"notes": ["Those differ slightly, which adds to the error of any difference between the runs, and can by itself fail a check.", "The conductivity isn't settled, since much of the heat would pass by tunnelling between modes, which this method overestimates in a crystal of weakly bound layers, chains or molecules.", "The solution itself came to 0.45 W/(m K), as a mean over directions. That and the figures below may be far off, and count as no values. The force constants were fitted to the forces in 288 randomly displaced supercells, with Born charges found by perturbation theory with PBEsol+U, on the crystal as relaxed in that, with a U of 6.2 eV on W.", "By direction, the solution came to 0.49 W/(m K) along a, 0.44 along b and 0.46 along c, and its principal values are 0.42, 0.46 and 0.49. The lowest lies 25° from the normal to a and c. The lowest isn't settled, since much of it is tunnelling between modes, which this method overestimates across weakly bound layers or chains. The middle principal value, 0.46, may be too high, since 24% of it is tunnelling between modes, which this method overestimates across weakly bound chains or molecules.", "The heat capacity is 1.74 MJ/(m³ K). In displacements as large as classical thermal motion's, the cubic forces are 23% of the harmonic ones. The strongest bonds set that figure, which says little of a loosely held atom. Over all the modes, most of which carry little heat, the phonons' widths are on average 3.3% of their frequencies, and would be 2.0% without four-phonon scattering. Four-phonon collisions make 24% of the scattering of those that carry the heat.", "Half of the heat is carried by phonons below 23 cm⁻¹, and nine tenths below 35, in a spectrum that reaches 360 and whose widest gap runs from 176 to 252. Half is carried by free paths of over 13 nm, in modes that hold 0.73% of the heat capacity. Half is carried by phonons that are faster than 1.4 km/s, and half by those that live longer than 9.7 ps. These medians follow whichever modes still carry the heat, so more scattering can raise them.", "By frequency, 40% of the heat is carried below 20 cm⁻¹, and from there, in steps of 10 cm⁻¹, the shares are 39, 13, 2, 0, 0, 0 and 1%, with 5% above 90. By branch, counted from the lowest at each wavevector, the first 6 carry 32, 32, 28, 1, 1 and 2%, and the other 66 together 5%.", "These are the 8 modes with the largest shares of the heat on this mesh of 343 wavevectors, each with its number of equivalent wavevectors, its frequency, speed and lifetime, and their joint share: branch 3 at q = (0, 1/7, 0), ×2, 16 cm⁻¹, 2.4 km/s, 17 ps, 2.0%; branch 3 at q = (0, 1/7, −1/7), ×2, 16 cm⁻¹, 2.4 km/s, 16 ps, 2.0%; branch 3 at q = (0, 0, 1/7), ×2, 16 cm⁻¹, 2.4 km/s, 13 ps, 1.6%; branch 3 at q = (1/7, 0, 0), ×2, 16 cm⁻¹, 2.3 km/s, 11 ps, 1.2%; branch 3 at q = (1/7, −1/7, 0), ×2, 16 cm⁻¹, 2.3 km/s, 9.8 ps, 1.1%; branch 3 at q = (1/7, 0, −1/7), ×2, 16 cm⁻¹, 2.3 km/s, 9.1 ps, 1.1%; branch 2 at q = (0, 0, 1/7), ×2, 10 cm⁻¹, 1.6 km/s, 18 ps, 1.0%; branch 3 at q = (1/7, −1/7, 1/7), ×2, 20 cm⁻¹, 2.0 km/s, 14 ps, 1.0%. The modes nearest Γ also stand for the longer waves that the mesh misses, so their shares, and those of the lowest frequencies, depend on the mesh. The four-phonon rates are sampled at random, so the lifetime and share of a mode that is scattered mostly that way can be far off.", "It would be 35% higher without four-phonon scattering, 1% higher with one isotope of each element, and the same by relaxation times. Tunnelling between modes gives 24% of it, or 0.11 W/(m K), which is left out of the shares of the heat above. Our own correction for the longest sound waves, which phono3py's mesh samples poorly, gives 10% of the conductivity. In grains of 100 nm, whose walls scatter every phonon, it is 0.40 W/(m K), or 89% as much. That includes 0.11 W/(m K) of tunnelling, which was calculated again with the walls' scattering added to the modes' widths. Of the heat in those grains, tunnelling aside, half is carried below 24 cm⁻¹ and nine tenths below 38, and the lowest three branches carry 89%. Tunnelling isn't calculated again for the mean values without four-phonon scattering and with one isotope of each element, but is held at 0.11 W/(m K).", "By the fitted force constants, the lowest optical mode at Γ is 44 cm⁻¹, with 58% of its kinetic energy on Cl and 42% on W (11% on W1 and 11% on W2); and the lowest mode of the waves that double the cell, at q = (0, 1/2, 0), is 19 cm⁻¹, moving the atoms mostly along a, with 64% of its kinetic energy on W (12% on W3 and 11% on W1) and 36% on Cl. Under 40 cm⁻¹ the fit can be off by tens of cm⁻¹, and can hide a weak instability. A mode can be low because its atoms are heavy, so these shares needn't show which atom is held most loosely.", "A separate calculation of its harmonic spectrum, by frozen waves, found no imaginary mode at its own wavevectors.", "The remaining notes are on the crystal's structure and ground state.", "The crystal's relaxation began in space group R-3 with 24 atoms in the primitive cell, and didn't keep that symmetry.", "The crystal lies 253 meV per atom above another structure of this formula, in space group R-3.", "Its opposed W moments are equal, as in an antiferromagnet, and it counts as ferrimagnetic only because no symmetry relates their sites.", "The gap in r²SCAN+U+rVV10 may be too narrow, but a U on Mo or W can also open a gap in a crystal that is really a metal.", "A U works against bonds between atoms of Mo or W, and favours moments in their place: in our tests with r²SCAN, it removed the pairs of MoO₂'s measured structure, and took the real La₂Mo₂O₇ from 9 to 67 meV per atom above the hull. Here such atoms have moments and lie near enough to bond, so those moments, the structure and any gap may be false, and the crystal may seem more stable than it is."]}, "run_times": {"this_property": ["Drawing of randomly displaced supercells: 6 s on 4 vCPUs (AMD EPYC).", "r²SCAN+U+rVV10 single point, 296 runs (spin-polarised): from 24 s (72 atoms, 4 k-points) to 20 min (120 atoms, 4 k-points) on 16 vCPUs, summing to 11 h.", "r²SCAN+U+rVV10 single point, 2 runs (72 atoms, 4 k-points, spin-polarised): 33 to 37 min each on 16 vCPUs (AMD EPYC).", "r²SCAN+U+rVV10 single point, 2 runs (120 atoms, 4 k-points, spin-polarised): 64 to 69 min each on 32 vCPUs (Intel Xeon).", "r²SCAN+U+rVV10 single point, with its SCF unconverged, 2 runs (120 atoms, 4 k-points, spin-polarised): 87 to 92 min each on 16 vCPUs (AMD EPYC).", "PBEsol+U single point, 2 runs (24 atoms, 3×3×3 k-mesh, spin-polarised): 17 to 22 s each on 16 vCPUs (AMD EPYC).", "PBEsol+U single point, 2 runs (24 atoms, 12 k-points, spin-polarised, light settings): 21 to 23 s each on 4 vCPUs.", "PBEsol+U search for the lowest filling of the orbitals, 2 runs (24 atoms, 8 k-points, spin-polarised, light settings): 51 s to 2.9 min each on 4 vCPUs (AMD EPYC).", "PBEsol+U relaxation, 3 runs (24 atoms, spin-polarised): from 61 s (80 k-points, 2 steps) to 98 s (3×3×3 k-mesh, 14 steps) on 16 vCPUs, summing to 3.7 min.", "PBEsol+U single point with band energies, 2 runs (24 atoms, 80 k-points, spin-polarised): 76 s (bands at 82 k-points) and 2.1 min (bands at 24 k-points) on 16 vCPUs.", "PBEsol+U DFPT permittivity and Born charges with their ground state (24 atoms, 48 k-points, 4×4×4 k-mesh for the field's response in a reduced basis, spin-polarised): 9.1 min on 32 vCPUs (Intel Xeon).", "phono3py and FourPhonon, phonon Boltzmann transport with three-phonon scattering and randomly sampled four-phonon processes, after a fit of force constants to given forces (24 atoms, 343 three-phonon q-points): 92 min on 16 vCPUs (Intel Xeon).", "Together these used 352 vCPU-hours."]}}